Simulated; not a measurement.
{"material": "HfO2 with Gd on 12.5% of the cation sites and F on 6.25% of the anion sites, stress-free", "wanted": "its permittivity, stiffness and piezoelectric constants", "series": ["Fluorite oxides with 4 Gd on cation sites and 4 F on anion sites, in a cell of 32 formula units, stress-free: the host changes", "HfO2 with 4 X on cation sites and 4 F on anion sites, in a cell of 32 formula units, stress-free: the element X changes", "HfO2 with n Gd on cation sites and n F on anion sites, in a cell of 32 formula units, stress-free: the number n changes"], "method": "Plane-wave PAW DFT in our DFT code, at 0 K, in a neutral periodic cell of 32 formula units, Hf28Gd4O60F4, with a smooth cutoff centred at 570 eV (510 in HSE06). Structures were searched with the learned potential PET-MAD, and relaxed on the forces of r²SCAN+rVV10. The cations are in one fixed quasi-random arrangement. Vacancies and guest anions are on the lowest sites that a search of each stress-free phase found. The search for the tetragonal phase leans against forms in which Hf and Zr lose their eighth bond, so such a form can lie lower. The cell's edges are relaxed and its angles held, but for the monoclinic one. The 4f shell of Gd is held in the core. Values in r²SCAN, PBEsol, LDA and HSE06 are each relaxed again in that functional, on its own lattice. Gaps are between the last filled and the first empty level on four k-points that include Γ, after a search for lower electronic states. Optical permittivities and Born charges are by perturbation theory, on k-points that our DFT code refines. The ions' harmonic response, the stiffness and the Berry phases are by finite differences on the k-point (¼, ¼, ¼), and in HSE06 on those four points.", "definitions": "Permittivities are relative and at fixed strain, stiffnesses are at fixed field, and piezoelectric constants are the proper ones. All are those of one domain, with no part from moving walls, hopping defects or a change of phase. Axes 1, 2 and 3 are x, y and z, which lie along or near each cell's a, b and c. In the polar phase a is the long axis, and c points along the polarisation as counted from the fluorite structure. The tetragonal phase has a cell like the fluorite's, and its fourfold axis is that of its largest shift, which is usually a. d33f is along c, with the plane across it clamped. A mean is a third of the trace. The effective polar frequency is that at which one vibration with all the Born charges' strength would give the ions' part of the permittivity. The shifts are means along axis 3, for a field or a strain along it, and linearity is tested only there. Coordinations are Hoppe's effective ones.", "known_errors": ["Mean errors of r²SCAN+rVV10 against measurements at room temperature, with marks that were set beforehand: monoclinic and polar fluorites' static permittivity, 17% on 4 values (mark 25%); bulk yttria-stabilised zirconia's static permittivity, 21% on 4 values (mark 20%) and 44% on 1 change with doping, which misses; doped tetragonal and cubic films' static permittivity, 41% on 6 values (mark 25%), which misses; yttria-stabilised zirconia's optical permittivity, 9% on 1 value (mark 10%).", "For HfO2 and its alloys alone, the sizes were off by these amounts: static permittivity −31 to +145% (8 values).", "For ZrO2 and its alloys alone, the sizes were off by these amounts: static permittivity −11 to +27% (6 values); optical permittivity +9% (1 value).", "Laboratories differ by up to about half on these permittivities. Stiffnesses, piezoelectric constants, strained films and uncompensated vacancies weren't checked against measurements.", "Against denser k-meshes, in one or two doped cells, the semilocal permittivities, stiffnesses and e33 moved by 0.2% at most, and the shears' e by under 2%, but the one k-point splits tetragonal HfO2's two equal principal values by up to 6%.", "In 16 polar cells VASP, along our DFT code's patterns of shifts, differed on average by 2.9% in the ions' part of ε33, 3.7% in e33 and 0.6% in C33.", "In 3 doped hafnias, the standard deviation between two or three quasi-random arrangements was 0 to 2% in the monoclinic phase's mean static permittivity, 1 to 5% in the polar one's, 18 to 39% in the tetragonal one's and 7 to 43% in e33.", "In 5 doped zirconias, the standard deviation between two or three quasi-random arrangements was 0 to 1% in the monoclinic phase's mean static permittivity, 1 to 10% in the polar one's, 2 to 7% in the tetragonal one's and 3 to 32% in e33."], "doubts": ["Some of these results are doubtful; see the notes after them."], "phases": {"polar orthorhombic (Pca2₁)": {"mean_static_permittivity": {"r²SCAN+rVV10": 20.6, "r²SCAN": 21.2, "PBEsol": 21.8, "LDA": 20.7, "HSE06": 20.5}, "static_permittivity_11_22_33": {"r²SCAN+rVV10": [18.5, 21.5, 21.7], "r²SCAN": [19.1, 22.3, 22.3], "PBEsol": [19.7, 23.2, 22.7], "LDA": [18.7, 22.1, 21.5], "HSE06": [18.4, 21.3, 21.8]}, "mean_optical_permittivity": {"r²SCAN+rVV10": 4.55, "r²SCAN": 4.52, "PBEsol": 4.92, "LDA": 4.95, "HSE06": 4.25}, "e33_C_per_m2": {"r²SCAN+rVV10": -1.24, "r²SCAN": -1.09, "PBEsol": -1.15, "LDA": -1.3, "HSE06": -1.07}, "e31_C_per_m2": {"r²SCAN+rVV10": -1.1, "r²SCAN": -1.31, "PBEsol": -1.09, "LDA": -0.84, "HSE06": -1.38}, "e32_C_per_m2": {"r²SCAN+rVV10": -1.16, "r²SCAN": -1.15, "PBEsol": -1.12, "LDA": -1.09, "HSE06": -1.11}, "e15_C_per_m2": {"r²SCAN+rVV10": -0.14, "r²SCAN": -0.19, "PBEsol": -0.13, "LDA": -0.06, "HSE06": -0.22}, "e24_C_per_m2": {"r²SCAN+rVV10": 0.65, "r²SCAN": 0.63, "PBEsol": 0.68, "LDA": 0.72, "HSE06": 0.55}, "d33_pm_per_V": {"r²SCAN+rVV10": -2.3, "r²SCAN": -1.6, "PBEsol": -2.1, "LDA": -2.7, "HSE06": -1.5}, "d31_pm_per_V": {"r²SCAN+rVV10": -1.4, "r²SCAN": -2.4, "PBEsol": -1.5, "LDA": -0.4, "HSE06": -2.8}, "d32_pm_per_V": {"r²SCAN+rVV10": -1.6, "r²SCAN": -1.5, "PBEsol": -1.7, "LDA": -1.6, "HSE06": -1.3}, "d15_pm_per_V": {"r²SCAN+rVV10": -1.6, "r²SCAN": -2.3, "PBEsol": -1.6, "LDA": -0.7, "HSE06": -2.7}, "d24_pm_per_V": {"r²SCAN+rVV10": 7.6, "r²SCAN": 7.5, "PBEsol": 8.4, "LDA": 8.5, "HSE06": 6.3}, "d33f_pm_per_V": {"r²SCAN+rVV10": -3.31, "r²SCAN": -2.9, "PBEsol": -3.18, "LDA": -3.44, "HSE06": -2.79}, "C11_C22_C33_GPa": {"r²SCAN+rVV10": [384, 384, 378], "r²SCAN": [366, 382, 379], "PBEsol": [367, 368, 364], "LDA": [399, 388, 380], "HSE06": [359, 387, 384]}, "C23_C13_C12_GPa": {"r²SCAN+rVV10": [134, 124, 153], "r²SCAN": [132, 116, 143], "PBEsol": [131, 121, 147], "LDA": [141, 138, 164], "HSE06": [131, 111, 139]}, "C44_C55_C66_GPa": {"r²SCAN+rVV10": [87, 88, 122], "r²SCAN": [85, 83, 117], "PBEsol": [81, 82, 115], "LDA": [85, 90, 124], "HSE06": [87, 81, 116]}, "Hill_bulk_and_shear_moduli_GPa": {"r²SCAN+rVV10": [218, 107], "r²SCAN": [212, 104], "PBEsol": [211, 100], "LDA": [228, 106], "HSE06": [210, 105]}, "gap_eV": {"r²SCAN+rVV10": 4.88, "r²SCAN": 4.89, "PBEsol": 4.31, "LDA": 4.28, "HSE06": 6.05}, "lattice_constants_A": {"r²SCAN+rVV10": [5.269, 5.074, 5.112], "r²SCAN": [5.284, 5.087, 5.128], "PBEsol": [5.265, 5.073, 5.109], "LDA": [5.216, 5.031, 5.064], "HSE06": [5.284, 5.092, 5.131]}, "what_explains_them_in_r²SCAN+rVV10": {"volume_per_cation_site_A3": 34.17, "density_g_per_cm3": 10.118, "by_element": {"Gd": {"coordination": 6.9, "bond_A": 2.298, "bader_charge_e": 2.22, "mean_born_charge_e": 4.02, "shift_against_O_pm_per_MV_per_cm": 0.99, "shift_against_O_pm_per_percent_of_strain": -1.81}, "Hf": {"coordination": 6.7, "bond_A": 2.132, "bader_charge_e": 2.73, "mean_born_charge_e": 5.14, "shift_against_O_pm_per_MV_per_cm": 0.69, "shift_against_O_pm_per_percent_of_strain": -0.82}, "O": {"coordination": 3.4, "bond_A": 2.14, "bader_charge_e": -1.37, "mean_born_charge_e": -2.56}, "F": {"coordination": 2.8, "bond_A": 2.22, "bader_charge_e": -0.82, "mean_born_charge_e": -1.55, "shift_against_O_pm_per_MV_per_cm": -0.56, "shift_against_O_pm_per_percent_of_strain": 1.07}}, "largest_shear_stress_that_the_held_shape_leaves_GPa": 1.4, "anions'_mean_polar_shift_A": 0.28, "vacancies'_and_guest_anions'_sites": [{"what": "F", "bonded_sites": ["Gd", "Hf", "Hf"], "nearest_dopant_A": 2.1}, {"what": "F", "bonded_sites": ["Gd", "Hf", "Hf"], "nearest_dopant_A": 2.0}, {"what": "F", "bonded_sites": ["Gd", "Hf", "Hf"], "nearest_dopant_A": 2.1}, {"what": "F", "bonded_sites": ["Hf", "Hf", "Hf"], "nearest_dopant_A": 4.4}], "effective_polar_frequency_per_cm": 298, "ions'_part_of_the_permittivity_33": {"linear": 17.2, "between fields of ±1 MV/cm": 17.2}, "with_the_ions_clamped": {"e33_C_per_m2": 0.54, "C33_GPa": 425}, "ions'_part_of_e33_C_per_m2": {"linear": -1.78, "between strains of ±0.5%": -1.78}}}, "tetragonal (P4₂/nmc)": {"mean_static_permittivity": {"r²SCAN+rVV10": 35.4, "r²SCAN": 35.4, "PBEsol": 39.3, "LDA": 46.3, "HSE06": 34.6}, "static_permittivity's_principal_values": {"r²SCAN+rVV10": [20.5, 34.5, 51.4], "r²SCAN": [20.4, 35.3, 50.6], "PBEsol": [22.2, 36.5, 59.2], "LDA": [21.5, 34.7, 82.8], "HSE06": [21.1, 38.6, 44.1]}, "mean_optical_permittivity": {"r²SCAN+rVV10": 4.56, "r²SCAN": 4.53, "PBEsol": 4.94, "LDA": 4.97, "HSE06": 4.27}, "Hill_bulk_and_shear_moduli_GPa": {"r²SCAN+rVV10": [202, 66]}, "gap_eV": {"r²SCAN+rVV10": 4.98, "r²SCAN": 4.96, "PBEsol": 4.42, "LDA": 4.38, "HSE06": 6.17}, "lattice_constants_A": {"r²SCAN+rVV10": [5.205, 5.128, 5.111], "r²SCAN": [5.229, 5.141, 5.123], "PBEsol": [5.198, 5.124, 5.107], "LDA": [5.138, 5.08, 5.065], "HSE06": [5.22, 5.143, 5.125]}, "share_of_Hf_and_Zr_with_eight_bonds_of_those_that_vacancies_allow": {"r²SCAN+rVV10": 0.43, "r²SCAN": 0.43, "PBEsol": 0.43, "LDA": 0.46, "HSE06": 0.39}, "what_explains_them_in_r²SCAN+rVV10": {"volume_per_cation_site_A3": 34.1, "density_g_per_cm3": 10.138, "by_element": {"Gd": {"coordination": 7.5, "bond_A": 2.329, "bader_charge_e": 2.23, "mean_born_charge_e": 4.01, "shift_against_O_pm_per_MV_per_cm": 1.13}, "Hf": {"coordination": 6.6, "bond_A": 2.133, "bader_charge_e": 2.74, "mean_born_charge_e": 5.18, "shift_against_O_pm_per_MV_per_cm": 2.34}, "O": {"coordination": 3.3, "bond_A": 2.147, "bader_charge_e": -1.37, "mean_born_charge_e": -2.58}, "F": {"coordination": 3.0, "bond_A": 2.237, "bader_charge_e": -0.82, "mean_born_charge_e": -1.57, "shift_against_O_pm_per_MV_per_cm": -3.15}}, "largest_shear_stress_that_the_held_shape_leaves_GPa": 1.1, "anions'_mean_tetragonal_shift_along_a_b_c_A": [0.27, 0.01, 0.06], "vacancies'_and_guest_anions'_sites": [{"what": "F", "bonded_sites": ["Gd", "Hf", "Hf", "Hf"], "nearest_dopant_A": 2.1}, {"what": "F", "bonded_sites": ["Gd", "Gd", "Hf", "Hf"], "nearest_dopant_A": 2.1}, {"what": "F", "bonded_sites": ["Hf", "Hf", "Hf", "Hf"], "nearest_dopant_A": 4.3}, {"what": "F", "bonded_sites": ["Gd", "Hf", "Hf", "Hf"], "nearest_dopant_A": 2.1}], "effective_polar_frequency_per_cm": 215, "ions'_part_of_the_permittivity_33": {"linear": 46.3, "between fields of ±1 MV/cm": 54.0}}}, "monoclinic (P2₁/c)": {"mean_static_permittivity": {"r²SCAN+rVV10": 16.8, "r²SCAN": 17.2, "PBEsol": 17.7, "LDA": 16.8, "HSE06": 16.6}, "static_permittivity's_principal_values": {"r²SCAN+rVV10": [14.3, 17.6, 18.4], "r²SCAN": [14.7, 18.0, 19.0], "PBEsol": [15.0, 18.4, 19.5], "LDA": [14.2, 17.6, 18.6], "HSE06": [14.5, 17.3, 18.2]}, "mean_optical_permittivity": {"r²SCAN+rVV10": 4.4, "r²SCAN": 4.37, "PBEsol": 4.74, "LDA": 4.77, "HSE06": 4.11}, "Hill_bulk_and_shear_moduli_GPa": {"r²SCAN+rVV10": [181, 91]}, "gap_eV": {"r²SCAN+rVV10": 4.68, "r²SCAN": 4.71, "PBEsol": 4.1, "LDA": 4.06, "HSE06": 5.86}, "lattice_constants_A": {"r²SCAN+rVV10": [5.317, 5.165, 5.217], "r²SCAN": [5.352, 5.189, 5.215], "PBEsol": [5.325, 5.171, 5.208], "LDA": [5.268, 5.122, 5.171], "HSE06": [5.358, 5.201, 5.209]}, "what_explains_them_in_r²SCAN+rVV10": {"angles_deg": [90.0, 90.0, 99.1], "volume_per_cation_site_A3": 35.37, "density_g_per_cm3": 9.776, "by_element": {"Gd": {"coordination": 6.8, "bond_A": 2.278, "bader_charge_e": 2.21, "mean_born_charge_e": 3.95, "shift_against_O_pm_per_MV_per_cm": 0.49}, "Hf": {"coordination": 6.7, "bond_A": 2.129, "bader_charge_e": 2.72, "mean_born_charge_e": 5.08, "shift_against_O_pm_per_MV_per_cm": 0.52}, "O": {"coordination": 3.4, "bond_A": 2.139, "bader_charge_e": -1.36, "mean_born_charge_e": -2.53}, "F": {"coordination": 2.8, "bond_A": 2.209, "bader_charge_e": -0.81, "mean_born_charge_e": -1.52, "shift_against_O_pm_per_MV_per_cm": -0.05}}, "largest_shear_stress_that_the_held_shape_leaves_GPa": 0.2, "vacancies'_and_guest_anions'_sites": [{"what": "F", "bonded_sites": ["Gd", "Hf", "Hf"], "nearest_dopant_A": 2.0}, {"what": "F", "bonded_sites": ["Gd", "Hf", "Hf"], "nearest_dopant_A": 2.1}, {"what": "F", "bonded_sites": ["Gd", "Hf", "Hf"], "nearest_dopant_A": 2.0}, {"what": "F", "bonded_sites": ["Gd", "Hf", "Hf"], "nearest_dopant_A": 2.0}], "effective_polar_frequency_per_cm": 334, "ions'_part_of_the_permittivity_33": {"linear": 13.1, "between fields of ±1 MV/cm": 13.1}}}}, "changes": {"from": "HfO2, stress-free", "the polar phase's mean static permittivity": {"r²SCAN+rVV10": -0.3, "r²SCAN": -0.4, "PBEsol": -0.5, "LDA": -0.4, "HSE06": -0.3, "methods_agree_on_the_sign": "yes"}, "the polar phase's e33, in C/m²": {"r²SCAN+rVV10": 0.16, "r²SCAN": 0.18, "PBEsol": 0.19, "LDA": 0.17, "HSE06": 0.23, "methods_agree_on_the_sign": "yes"}, "the polar phase's d33 with its plane clamped, in pm/V": {"r²SCAN+rVV10": 0.11, "r²SCAN": 0.2, "PBEsol": 0.24, "LDA": 0.2, "HSE06": 0.32, "methods_agree_on_the_sign": "yes"}, "the tetragonal phase's mean static permittivity": {"r²SCAN+rVV10": -44.2, "r²SCAN": -86.7, "PBEsol": -46.1, "LDA": -9.9, "HSE06": -46.7, "methods_agree_on_the_sign": "yes"}, "the monoclinic phase's mean static permittivity": {"r²SCAN+rVV10": -0.5, "r²SCAN": -0.4, "PBEsol": -0.5, "LDA": -0.7, "HSE06": -0.4, "methods_agree_on_the_sign": "yes"}}, "r²SCAN+rVV10_structure_of_the_polar_phase": {"cell_A": [[10.538, 0.0, 0.0], [0.0, 10.148, 0.0], [0.0, 0.0, 10.225]], "fractional_positions": {"Gd": "0.9956 0.9947 0.9922; 0.7662 0.4921 0.7438; 0.4926 0.4940 0.4940; 0.5036 0.2553 0.2433", "Hf": "0.9862 0.9920 0.5002; 0.0080 0.7609 0.7446; 0.0202 0.7535 0.2497; 0.9827 0.4926 0.0021; 0.9869 0.4897 0.4955; 0.0175 0.2596 0.7495; 0.0165 0.2588 0.2511; 0.7637 0.9938 0.7458; 0.7739 0.9705 0.2613; 0.7363 0.7672 0.0111; 0.7315 0.7565 0.5040; 0.7664 0.4870 0.2516; 0.7262 0.2738 0.9937; 0.7390 0.2600 0.5037; 0.4824 0.9951 0.9989; 0.4815 0.9883 0.5035; 0.5086 0.7663 0.7530; 0.5153 0.7581 0.2486; 0.4802 0.4972 0.0010; 0.5162 0.2541 0.7472; 0.2634 0.9911 0.7493; 0.2684 0.9884 0.2567; 0.2377 0.7639 0.0073; 0.2312 0.7554 0.5029; 0.2745 0.4774 0.7444; 0.2628 0.4920 0.2486; 0.2312 0.2643 0.0030; 0.2334 0.2566 0.4983", "O": "0.8563 0.8537 0.8708; 0.8806 0.8538 0.6239; 0.8724 0.8451 0.3785; 0.8785 0.8543 0.1319; 0.9450 0.5968 0.8271; 0.8247 0.5903 0.5515; 0.9355 0.5844 0.3114; 0.8163 0.5928 0.0671; 0.8766 0.3480 0.8786; 0.8897 0.3495 0.6186; 0.8710 0.3501 0.3741; 0.8764 0.3543 0.1264; 0.9303 0.0893 0.7979; 0.8134 0.0817 0.5571; 0.9315 0.0848 0.3152; 0.6133 0.8931 0.8795; 0.6294 0.8956 0.6294; 0.6223 0.8918 0.3800; 0.6362 0.8999 0.1311; 0.5867 0.6585 0.6014; 0.6765 0.6546 0.3276; 0.5669 0.6673 0.0673; 0.6097 0.3913 0.8764; 0.6345 0.3744 0.6247; 0.6357 0.3812 0.3698; 0.6317 0.4058 0.1175; 0.6852 0.1609 0.8164; 0.5675 0.1533 0.5638; 0.5763 0.1570 0.0541; 0.3628 0.8575 0.8777; 0.3808 0.8538 0.6292; 0.3677 0.8426 0.3787; 0.3858 0.8586 0.1259; 0.4343 0.5923 0.8222; 0.3145 0.5964 0.5816; 0.4304 0.5898 0.2976; 0.3133 0.5948 0.0645; 0.3695 0.3514 0.8724; 0.3774 0.3448 0.6275; 0.3530 0.3587 0.3731; 0.3713 0.3661 0.1157; 0.4318 0.0859 0.8174; 0.3145 0.0861 0.5715; 0.4334 0.0712 0.3278; 0.3215 0.0976 0.0788; 0.1228 0.8744 0.8670; 0.1312 0.8937 0.6236; 0.1168 0.8927 0.3759; 0.1424 0.8888 0.1313; 0.0666 0.6569 0.5756; 0.1795 0.6558 0.3273; 0.0681 0.6631 0.0690; 0.1227 0.3971 0.8742; 0.1348 0.3917 0.6241; 0.1150 0.3909 0.3742; 0.1269 0.4032 0.1263; 0.1767 0.1508 0.8307; 0.0676 0.1576 0.5693; 0.1818 0.1554 0.3220; 0.0691 0.1751 0.0764", "F": "0.8113 0.0977 0.0780; 0.6795 0.6682 0.8374; 0.6907 0.1465 0.3184; 0.1897 0.6519 0.8192"}}, "notes_on_the_results": {"doubts": ["In every method the tetragonal cell has distorted with the cell's own period, and only 39 to 46% of the Hf and Zr that could have eight bonds keep them. That can halve its permittivity."]}, "run_times": ["one phase's search with PET-MAD, and its r²SCAN+rVV10 relaxations in our DFT code, 6 runs (96 atoms): 1,132 to 7,441 s each on 8 vCPUs (AMD EPYC, Intel Xeon).", "r²SCAN+rVV10 relaxations and responses to fields and strains, for 3 phases, in our DFT code (96 atoms): 6,470 s on 16 vCPUs (AMD EPYC 9755).", "the phases relaxed again in r²SCAN, in our DFT code, with steps from PET-MAD (96 atoms): 629 s on 8 vCPUs (Intel Xeon).", "r²SCAN relaxations and responses to fields and strains, for 3 phases, in our DFT code (96 atoms): 3,897 s on 16 vCPUs (Intel Xeon Platinum 8488C).", "the phases relaxed again in PBEsol, in our DFT code, with steps from PET-MAD (96 atoms): 103 s on 8 vCPUs (AMD EPYC).", "PBEsol relaxations and responses to fields and strains, for 3 phases, in our DFT code (96 atoms): 2,215 s on 16 vCPUs (AMD EPYC).", "the phases relaxed again in LDA, in our DFT code, with steps from PET-MAD (96 atoms): 258 s on 8 vCPUs (Intel Xeon).", "LDA relaxations and responses to fields and strains, for 3 phases, in our DFT code (96 atoms): 2,199 s on 16 vCPUs (AMD EPYC).", "HSE06 relaxations and responses to fields and strains, for 3 phases, in our DFT code (96 atoms): 554 s on one H100."]}